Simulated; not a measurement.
{"step": "CH3NCH2* → CH3NCH* + H*", "face": "Al₃Sc(111)", "about": "Part of a network of reactions for the thermal atomic layer deposition of Al3Sc on itself. The slab was cut from the crystal at rev-vdW-DF2's lattice (a = 4.094 Å), and is 7.3 Å thick, with its lowest 50% of atoms held and Al and Sc outermost. In rev-vdW-DF2 it had the lowest surface energy of 9 endings of 5 low-index faces that aren't polar, each in its smallest cell, at chemical potentials midway between those of the film's equilibria with its two neighbouring solids. In rev-vdW-DF2's tests of this slab with Cl, CO and an adatom, a finer k-mesh than the energies' moved an energy of adsorption by up to 0.03 eV (2.3%), a wider cell (where the site was the same) by 0.04 eV (2.8%), and more held layers by 0.11 eV (7.6%), where the percentages are of those energies' mean size.", "method": "Plane-wave PAW DFT in our DFT code. rev-vdW-DF2 made the structures and vibrations, from starts that learned potentials proposed, and r²SCAN+rVV10, optB88-vdW and RPBE are single points on those structures. optB88-vdW is close kin to rev-vdW-DF2, so their agreement shows little, and RPBE has no dispersion, so it binds large fragments too weakly. A star marks what is adsorbed. Each fragment is alone in its cell on a clean face, where a film that grows is crowded and rough. Energies are electronic, with no zero-point energy unless they say so. The slab is Al48Sc16, with its lowest 32 atoms held, in a cell of 1.16 nm² by 25 Å, with a dipole correction. Its k-mesh is 2×2 shifted for structures and 3×3 shifted for energies, which are extrapolated from a Gaussian smearing of 0.2 eV. Each energy had a search for lower electronic states. rev-vdW-DF2's also tested for a magnet, and the other methods have spin only where it found one. Wavenumbers are with the slab held still, so by the reduced mass the stretch of a bond to one of its atoms is too low, by up to about half where that atom is much the lighter. Reactants and products are each at their lowest found, and apart, from runs that aren't among those timed here. Free molecules and solids were relaxed in rev-vdW-DF2 too, in cells and meshes of their own, and each method has one cutoff for them and the slab. Atoms count as bonded within 1.22 times the sum of their covalent radii plus 0.1 Å, and hollows of different stacking aren't told apart.", "search": "The learned potential PET-MAD began 18 scans and 40 guesses with the bonds half made, and refined the lowest, which it also tried at 24 other places. Another learned potential climbed from 32 copies of the lowest tops. DFT tried 1 of the lowest paths, and a lower one may exist. Moves between sites and conformers are taken to be faster than the step. One calculator jumped between all these structures, which is the likely cause of any warning on its trajectory's energy.", "known_errors": ["Against 15 barriers of small molecules on Ru, Rh, Ir and NiAl, derived from measurements (three are those of functionals that match molecular beams, one of them RPBE), the mean absolute error was 0.41 eV (46% of the mean size) in rev-vdW-DF2, 0.50 (55%) in r²SCAN+rVV10, 0.35 (39%) in optB88-vdW and 0.16 (18%) in RPBE. On average rev-vdW-DF2 put the 7 from the gas 0.56 eV (77%) too low, the 5 splittings on the surface 0.29 eV (31%) too low and the 3 recombinations 0.28 eV (22%) too high. In rev-vdW-DF2, 29 differences between them of over 0.2 eV (0.87 on average) were 58% off, and 86% had the right sign. So rev-vdW-DF2 missed our pass mark (0.2 eV and 25%, with differences under 50% off and 85% right in sign). RPBE met it. Trends between faces are barely tested. No measured case had a halogen, a precursor or a large ligand, or was on Mo or a silicide.", "A random 162 steps were searched again on PET-MAD alone, about three times as hard and from another seed. In rev-vdW-DF2 its top was over 0.1 eV lower (about 14% of a typical barrier) in 24, and that much higher in 11. Only 10 of the lower ones were converged saddles that lead to the products, and those were at most 0.5 eV lower.", "As a test of the program alone, VASP made r²SCAN+rVV10 single points on the same structures for 1099 steps of smaller fragments without spin. Its barriers differed from our DFT code's by a mean 0.004 eV (0.6% of their mean size), and by at most 0.03."], "outcome": "The top is a saddle that was converged on DFT's forces, with a negative curvature along its mode. DFT relaxations from its two sides gave the structures before and after it. Those could stop at 0.05 eV/Å, so either may be a shelf and no true minimum.", "top_above_the_reactants_eV": {"rev-vdW-DF2": 0.61, "r²SCAN+rVV10": 0.67, "optB88-vdW": 0.63, "RPBE": 0.65, "range": "0.06 eV, 9% of their mean size (0.06 eV without RPBE)"}, "top_above_the_free_molecule_eV": {"rev-vdW-DF2": -1.42, "r²SCAN+rVV10": -1.54, "optB88-vdW": -1.43, "RPBE": -0.41, "range": "1.13 eV, 94% of their mean size (0.12 eV without RPBE)", "signs": "agree"}, "reaction_energy_eV": {"rev-vdW-DF2": 0.09, "r²SCAN+rVV10": 0.1, "optB88-vdW": 0.07, "RPBE": 0.13, "range": "0.06 eV, of values near zero (0.03 eV without RPBE)", "signs": "agree"}, "rates": {"about": "By transition-state theory, at kT/h over the highest in free energy of the top and the two sides, with no tunnelling, diffusion or count of equivalent paths. Where two fragments meet, a constant is per site, and is to be multiplied by both coverages. The adsorbate's atoms vibrate harmonically on a rigid slab, with imaginary modes and those under 50 cm⁻¹ raised to that, which understates the entropy of what is loosely bound.", "°C": [200, 300, 400], "forward": {"rev-vdW-DF2_zero_point_change_to_the_top_eV": -0.13, "rev-vdW-DF2_prefactor_over_the_top_at_300_°C_per_s": "7.6e+12", "log10_rate_constant_per_s": {"rev-vdW-DF2": [7.7, 8.7, 9.3], "r²SCAN+rVV10": [7.1, 8.2, 8.9], "optB88-vdW": [7.5, 8.5, 9.2], "RPBE": [7.3, 8.3, 9.0], "range": [0.6, 0.5, 0.4], "range_without_RPBE": [0.6, 0.5, 0.4]}}, "backward": {"rev-vdW-DF2_zero_point_change_to_the_top_eV": -0.01, "rev-vdW-DF2_prefactor_over_the_top_at_300_°C_per_s": "8.4e+12", "log10_rate_constant_per_s": {"rev-vdW-DF2": [7.4, 8.4, 9.1], "r²SCAN+rVV10": [7.0, 8.0, 8.8], "optB88-vdW": [7.1, 8.1, 8.9], "RPBE": [7.5, 8.5, 9.2], "range": [0.5, 0.5, 0.4], "range_without_RPBE": [0.4, 0.4, 0.3]}}, "from_the_gas": {"about": "Of an ideal gas that is trapped at every collision, and then either leaves or takes this step, on 15 sites a nm².", "collisions_per_site_and_s_at_10_Pa": [12000.0, 11000.0, 10000.0], "log10_chance_per_collision": {"rev-vdW-DF2": [0.0, 0.0, 0.0], "r²SCAN+rVV10": [0.0, 0.0, 0.0], "optB88-vdW": [0.0, 0.0, 0.0], "RPBE": [-0.1, -0.6, -1.0], "range": [0.1, 0.6, 1.0], "range_without_RPBE": [0.0, 0.0, 0.0]}}}, "in_rev-vdW-DF2": {"apart": {"CH3NCH2*": "C to 1 Al and 1 Sc; N to 1 Al and 1 Sc", "CH3NCH*": "C to 1 Al and 1 Sc; N to 1 Al and 1 Sc", "H*": "H to 2 Al and 1 Sc"}, "along_the_path": {"before": {"eV_against_the_top_on_the_structures_mesh": -0.52, "parting_C1–H2_Å": 1.12, "bonded": "C to 1 Al and 1 Sc; N to 1 Al and 1 Sc"}, "top": {"eV_against_the_top_on_the_structures_mesh": 0.0, "parting_C1–H2_Å": 1.62, "bonded": "C to 1 Al and 1 Sc; H to 1 Al and 1 Sc; N to 1 Al and 1 Sc"}, "after": {"eV_against_the_top_on_the_structures_mesh": -0.42, "parting_C1–H2_Å": 2.87, "bonded": "C to 1 Al and 1 Sc; H to 2 Al and 1 Sc; N to 1 Al and 1 Sc"}}, "at_the_top": {"bonds_to_the_slab_Å": {"C1–Al(s)": [2.03], "C1–Sc(s)": [2.38], "H2–Al(s)": [1.96], "H2–Sc(s)": [1.96], "N4–Al(s)": [1.97], "N4–Sc(s)": [2.36]}, "own_bonds_Å": {"C1–H3": 1.1, "C1–N4": 1.37, "N4–C5": 1.47, "C5–H6": 1.1, "C5–H7": 1.1, "C5–H8": 1.1}, "bader_charge_e": -1.75, "bader_charges_e": {"C1": -0.27, "H2": -0.46, "H3": 0.04, "N4": -1.41, "C5": 0.3, "H6": 0.01, "H7": 0.01, "H8": 0.02}, "work_function_eV": {"clean": 4.43, "with_it": 3.96}, "d_band_centre_of_the_bonded_atoms_when_clean_eV": 1.95, "largest_move_of_a_slab_atom_Å": 0.19, "wavenumbers_cm-1": "858i 106 160 170 259 283 354 411 600 718 930 962 1081 1093 1215 1228 1332 1395 1426 1435 2912 2960 2974 3008", "structure_Å": "C1 0.00 0.00 1.48; H2 0.84 -1.35 1.17; H3 -0.25 -0.45 2.45; N4 0.71 1.18 1.51; C5 1.35 1.57 2.77; H6 2.04 0.78 3.12; H7 1.92 2.50 2.63; H8 0.58 1.74 3.54; Sc(s) 1.76 -0.19 -0.11; Al(s) -1.25 -0.22 -0.11; Al(s) 0.37 -2.79 -0.07; Al(s) 0.39 2.41 0.01"}}, "notes": ["No barrier was sought between the gas and its adsorbed state."], "run_times": ["a search for a fragment's poses with the learned potential PET-MAD (72 atoms): 452 s on 16 vCPUs (AMD EPYC).", "a search for a step's saddles with the learned potential PET-MAD (72 atoms): 611 s on 16 vCPUs (AMD EPYC).", "rev-vdW-DF2 search for a saddle and its ends in our DFT code, with the learned potential PET-MAD choosing the steps (72 atoms): 344 s on 16 vCPUs (AMD EPYC).", "rev-vdW-DF2 relaxation of a slab in our DFT code (64 atoms): 17 s on 16 vCPUs (AMD EPYC).", "rev-vdW-DF2 single point on a slab in our DFT code, with a search for lower electronic states, 3 runs (64 to 72 atoms): 14 to 194 s each on 16 vCPUs (AMD EPYC).", "r²SCAN+rVV10 single point on a slab in our DFT code, with a search for lower electronic states, 2 runs (64 to 72 atoms): 59 to 94 s each on 16 vCPUs (AMD EPYC).", "optB88-vdW single point on a slab in our DFT code, with a search for lower electronic states, 2 runs (64 to 72 atoms): 23 to 44 s each on 16 vCPUs (AMD EPYC).", "RPBE single point on a slab in our DFT code, with a search for lower electronic states, 2 runs (64 to 72 atoms): 12 to 26 s each on 16 vCPUs (AMD EPYC).", "searches for saddles and their ends with a learned potential, and not DFT (72 atoms): 16 s on one shared H100.", "rev-vdW-DF2 force constants of an adsorbate by finite differences in our DFT code, 2 runs (72 atoms): 270 to 301 s each on 16 vCPUs (AMD EPYC)."]}